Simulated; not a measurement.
{"material": "perovskite CaTiO₃, as a (001) film at +1% biaxial strain", "wanted": "its permittivity, soft modes and gap, as a capacitor's dielectric", "series": ["perovskite ATiO₃, as a (001) film at +1% biaxial strain: A changes", "perovskite CaTiO₃, as a (001) film under biaxial strain: the strain changes", "perovskite CaMO₃, as a (001) film at +1% biaxial strain: M changes"], "method": "Plane-wave PAW DFT in VASP 6.6.1 (a patched build, r10), at 0 K and without spin, in a neutral periodic cell, Ca₄Ti₄O₁₂. It has a cutoff of 600 eV, mostly the GW potentials, a correction for Pulay stress, and 16 k-points, moved a quarter of a step off Γ. The learned potential PET-MAD searched for distortions from 34 shaken starts, in 2 orientations, and PBEsol relaxed its lowest 3 minima and went on from the lowest. Each functional relaxed the atoms and the lattice itself, and went on downhill wherever a vibration at Γ was unstable, alone or with a strain, whose stiffness was taken from the learned potential. So only distortions with this cell's period were tried. The film is a bulk cell with no surfaces, which can stretch and shear out of its plane. Its strain is counted from the stress-free cell's lattice in the same functional, made cubic at its own volume, and is positive in tension. Force constants are by central differences: along all 57 directions in PBEsol, and along the soft and polar ones (12 in r²SCAN+rVV10 and 16 in the LDA) in the others, with PBEsol's between the rest. Optical permittivities and Born charges are by perturbation theory, which VASP doesn't have for meta-GGAs. So each permittivity that is labelled r²SCAN+rVV10 has that functional's structure and forces, but PBEsol's optical part and Born charges on that structure. For fields of 1 MV/cm, the atoms are relaxed at fixed strain under the field's forces on their zero-field Born charges, with the symmetry that the field leaves. Gaps are on a finer mesh through Γ. A hybrid's is for the r²SCAN+rVV10 structure, as PBEsol's gap there plus the hybrid's change from it on a coarse mesh. The dielectric-dependent hybrid is PBE0 with its share of exact exchange set to 1 over PBEsol's mean optical permittivity there.", "definitions": "Permittivities are relative and at fixed strain, for one domain with classical ions at 0 K, and have no part from moving walls, hopping defects or carriers. a, b and c are the conventional axes of the ideal perovskite structure, as this cell deforms them. Where it shears them, values along a, b and c are along the three perpendicular directions that lie nearest to them. A mean is a third of the trace. A numerical range is for every force constant being 0.1 eV/Å² stiffer or softer, and a permittivity is given as over a value where a direction that carries a dipole is too flat to resolve. The permittivity between two fields is the change in electric displacement over the change in field, each applied to the relaxed cell. An axis's soft mode is the lowest transverse vibration that gives at least a tenth of the ions' permittivity along it, or else the one that gives most. Where several give about a tenth, a slight change in the forces can change which that is. Even with no strain, a film's plane can split equal vibrations, and so their share. A negative frequency is an imaginary one. A polar distortion is one that allows a polarisation which the ions on their ideal sites wouldn't, and may be only a dopant's off-centring. Shifts are from the nearest ideal sites, less the anions' mean shift. Their polarisation has no part from the electrons, and includes that of the atoms that move around a dopant or vacancy, which isn't ferroelectricity. Space groups hold within 0.012 Å, and coordinations are Hoppe's effective ones. A cell's framework is the bonds of the cations on Ti's sites, up to 1.3 times each one's mean length. The cell counts as its phase while it keeps most of the ideal framework's bonds, gains few others, and keeps roughly its shape, so it may be tilted, distorted, or rebuilt around a dopant.", "known_errors": ["Against measurements, where the first method is judged by marks that were set beforehand. In these checks alone, a cell with any polar distortion counts as having a 1/ε of 0, since none of the measured crystals is ferroelectric.", "1/ε of titanates and KTaO₃ at room temperature, in r²SCAN+rVV10, PBEsol and the LDA: 5 values are off by a mean 46%, 61% and 32%, or with signs −43%, −61% and −12% (mark 20%). That misses. Scored again afterwards, with each polar cell's own permittivity: 5 values are off by a mean 36%, 42% and 32%, or with signs −33%, −41% and −12%.", "1/ε of rutile, titanates and BaZrO₃ under 50 K, in r²SCAN+rVV10, PBEsol and the LDA: 6 values are off by a mean 32%, 49% and 31%, or with signs −27%, −49% and −2.7% (mark 20%). That misses.", "1/ε between undoped oxides or their axes, in r²SCAN+rVV10, PBEsol and the LDA: 20 changes are off by 23%, 24% and 26% of their mean size (mark 50%); the sign is right in 20, 20 and 20 of 20 (mark 80%). That passes. Scored again afterwards, with each polar cell's own permittivity: 20 changes are off by 24%, 26% and 26% of their mean size; the sign is right in 20, 19 and 20 of 20.", "Whether a crystal, alloy or strained film is ferroelectric when cold, in r²SCAN+rVV10, PBEsol and the LDA: it's right in 17, 15 and 17 of 19 (mark 80%). That passes.", "Anatase's soft mode under strain, with no measurement on strained rutile, in r²SCAN+rVV10, PBEsol and the LDA: 3 changes are off by 113%, 121% and 62% of their mean size (mark 50%); the sign is right in 3, 3 and 3 of 3 (mark 100%). That misses.", "SrTiO₃'s permittivity between ±1 MV/cm at room temperature, from a fit that is probably extrapolated, and which of two directions in rutile a field lowers more, in r²SCAN+rVV10, PBEsol and the LDA: 1 value is off by 39%, 54% and 17%, or with signs 39%, 54% and 17% (mark 30%); the sign is right in 1, 1 and 1 of 1 (mark 100%). That misses.", "Undoped oxides' soft modes at room temperature, in r²SCAN+rVV10, PBEsol and the LDA: 11 values are off by a mean 17%, 27% and 15%, or with signs −14%, −27% and −9% (mark 15%). That misses.", "Lattice constants from rutile to RuO₂, IrO₂ and SnO₂, in r²SCAN+rVV10, PBEsol and the LDA: 6 changes are off by 10%, 17% and 16% of their mean size (mark 20%); the sign is right in 6, 6 and 6 of 6 (mark 100%). That passes.", "Undoped oxides' lattice constants at room temperature, in r²SCAN+rVV10, PBEsol and the LDA: 12 values are off by a mean 0.2%, 0.3% and 1.2%, or with signs −0.2%, −0.3% and −1.2% (mark 0.5%). That passes.", "Undoped oxides' optical permittivity, which for the first method is PBEsol's on its structure, in r²SCAN+rVV10, PBEsol and the LDA: 7 values are off by a mean 15%, 16% and 15%, or with signs 15%, 16% and 15% (mark 10%). That misses.", "Undoped oxides' gaps, mostly optical ones, in HSE06, the dielectric-dependent hybrid, r²SCAN+rVV10, PBEsol and the LDA: 18 values are off by a mean 8%, 6%, 29%, 42% and 40%, or with signs −2.6%, 3.0%, −29%, −42% and −40% (mark 10%); 11 changes are off by 38%, 20%, 38%, 48% and 43% of their mean size (mark 50%); the sign is right in 10, 11, 10, 9 and 10 of 11 (mark 80%). That passes.", "Undoped CaTiO₃'s permittivity in r²SCAN+rVV10 is about 290 to 590 along its axes, against a measured 170 at room temperature (quoted by Železný and others).", "A ferroelectric cell's permittivity is that of one frozen domain. So a dopant or strain that makes it more polar can lower it here, and yet raise it at room temperature, by bringing the Curie point nearer. No such permittivity has a check against measurements.", "A finer k-mesh moved a soft mode's force constant by up to 0.1 eV/Å² in rutile, anatase and SrTiO₃, which is about 3% of a permittivity of 100, and 30% of one of 1,000. Equivalent axes can differ by as much. Four cases were repeated whole on finer meshes, which moved their gaps by under 1%.", "In the first 63 repeats in Quantum ESPRESSO, with other potentials, PBEsol's 1/ε differed by a median 3%. Soft crystals differed more: KTaO₃'s permittivity was about 330 here and 2,500 there, and BaO's 109 and 75.", "The learned potential slightly favours polar forms. Of the first 135 cells that were searched again from another seed, two ended lower, by 1 and 4 meV per formula unit. "], "doubts": ["Some of these results are doubtful; see the notes after them."], "static_permittivity_normal_to_the_film": {"r²SCAN+rVV10": 160, "PBEsol": 168}, "static_permittivity_along_a_b_c": {"r²SCAN+rVV10": [225, 304, 160], "PBEsol": [199, 193, 168]}, "mean_static_permittivity": {"r²SCAN+rVV10": 230, "PBEsol": 187}, "principal_static_permittivities": {"r²SCAN+rVV10": [150, 160, 379], "PBEsol": [121, 166, 273]}, "optical_permittivity_along_a_b_c": {"PBEsol on the r²SCAN+rVV10 structure": [6.11, 6.14, 6.25], "PBEsol": [6.07, 6.07, 6.22]}, "normal to the film": {"static_permittivity's_numerical_range": {"r²SCAN+rVV10": [152, 170], "PBEsol": [158, 179]}, "permittivity_between_fields_of_±1_MV_per_cm": {"r²SCAN+rVV10": 136, "PBEsol": 140}, "polarisation_gained_in_each_field_uC_per_cm2": {"r²SCAN+rVV10": [11.57, 12.28], "PBEsol": [11.64, 12.96]}, "energy_stored_in_each_field_J_per_cm3": {"r²SCAN+rVV10": [5.29, 5.64], "PBEsol": [5.23, 5.91]}}, "its_share_of_the_ions'_permittivity": {"r²SCAN+rVV10": [0.56, 0.73, 0.5], "PBEsol": [0.64, 0.52, 0.31]}, "the_cell's_lowest_and_highest_optical_vibration_per_cm": {"PBEsol": [80, 789]}, "gap_eV": {"r²SCAN+rVV10": 2.92, "PBEsol": 2.56, "HSE06": 4.07, "dielectric-dependent hybrid": 4.0}, "dielectric-dependent_hybrid's_share_of_exact_exchange": 0.162, "space_group": {"r²SCAN+rVV10": "P1, with a polar distortion", "PBEsol": "P1, with a polar distortion", "LDA": "P2_1, with a polar distortion"}, "a_b_c_A": {"r²SCAN+rVV10": [3.847, 3.847, 3.787], "PBEsol": [3.842, 3.842, 3.783]}, "angles_deg": {"r²SCAN+rVV10": [90.0, 91.0, 90.0], "PBEsol": [90.0, 91.1, 90.0]}, "volume_per_formula_unit_A3": {"r²SCAN+rVV10": 56.04, "PBEsol": 55.82}, "mean_polar_shift_of_Ti_along_a_b_c_A": {"r²SCAN+rVV10": [0.056, -0.049, 0.002], "PBEsol": [0.06, -0.062, 0.004]}, "polarisation_of_the_ions'_shifts_by_formal_charges_uC_per_cm2": {"r²SCAN+rVV10": 11.0, "PBEsol": 12.8}, "mean_angle_at_the_anions_that_join_octahedra_deg": {"r²SCAN+rVV10": 154.4, "PBEsol": 153.8}, "as_a_film": {"normal_along_a_b_c": [0.01, 0.0, 1.0], "mean_stress_in_the_plane_GPa": {"r²SCAN+rVV10": 3.3, "PBEsol": 3.0}, "energy_over_the_stress-free_cell_meV_per_formula_unit": {"r²SCAN+rVV10": 13.5, "PBEsol": 11.9}}, "what_explains_them_in_r²SCAN+rVV10": {"by_element": {"Ca": {"mean_bond_A": 2.476, "shortest_bond_A": 2.322, "coordination": 7.7, "largest_shift_A": 0.27, "mean_PBEsol_born_charge_along_a_b_c_e": [2.47, 2.43, 2.44]}, "Ti": {"mean_bond_A": 1.956, "shortest_bond_A": 1.905, "coordination": 5.9, "largest_shift_A": 0.08, "mean_PBEsol_born_charge_along_a_b_c_e": [6.66, 6.73, 6.98]}, "O": {"largest_shift_A": 0.45, "mean_PBEsol_born_charge_along_a_b_c_e": [-3.04, -3.06, -3.14]}}, "framework's_bonds": {"ideal": 24, "lost": 0, "new": 0}, "valence_edge": {"over_the_mean_potential_at_the_oxygen_cores_eV": 121.84, "elements'_shares": {"O": 0.95}}, "conduction_edge": {"over_the_mean_potential_at_the_oxygen_cores_eV": 124.76, "elements'_shares": {"Ti": 0.94}}}, "changes": {"from": "perovskite CaTiO₃, as a (001) film at 0% biaxial strain", "1000 over the static permittivity normal to the film": {"r²SCAN+rVV10": 4.2, "PBEsol": 5.3, "methods_agree_on_the_sign": "yes", "note": "In the LDA this change is only an estimate, since a direction in this cell is too flat to resolve. With a force constant of 0.02 eV/Å² there, 1000 over that cell's permittivity is 5.8, but it could be from 0 to 7.8."}, "1000 over the mean static permittivity": {"r²SCAN+rVV10": 2.1, "PBEsol": 4.5, "methods_agree_on_the_sign": "no", "note": "In the LDA this change is only an estimate, since a direction in this cell is too flat to resolve. With a force constant of 0.02 eV/Å² there, 1000 over that cell's permittivity is 0.2, but it could be from 0 to 0.8."}, "the permittivity between fields of ±1 MV/cm normal to the film": {"r²SCAN+rVV10": -53.0, "PBEsol": -66.0, "methods_agree_on_the_sign": "yes"}, "the gap, in eV": {"r²SCAN+rVV10": 0.08, "PBEsol": 0.14, "HSE06": 0.1, "dielectric-dependent hybrid": 0.13, "methods_agree_on_the_sign": "no"}}, "r²SCAN+rVV10_structure": {"cell_A": [[3.784, 0.0, 3.787], [-3.91, 0.0, 3.787], [0.0, -7.694, 0.0]], "fractional_positions": {"Ca": "0.9911 0.9582 0.5020; 0.0106 0.0407 0.0018; 0.5106 0.4550 0.5017; 0.4954 0.5386 0.0018", "Ti": "0.0048 0.4983 0.7549; 0.0083 0.4953 0.2538; 0.5058 0.9953 0.7530; 0.5021 0.9922 0.2555", "O": "0.0744 0.5224 0.4976; 0.9242 0.4802 0.9976; 0.2893 0.2950 0.7867; 0.4224 0.0179 0.4976; 0.2886 0.2930 0.2102; 0.5736 0.9853 0.9975; 0.2042 0.7951 0.7881; 0.2062 0.7925 0.2075; 0.7884 0.2123 0.7064; 0.7052 0.7121 0.7100; 0.7900 0.2102 0.2893; 0.7046 0.7104 0.2870"}}, "notes_on_the_results": {"doubts": ["In the LDA a vibration that carries a dipole is so soft that the static permittivity normal to the film is uncertain by more than 20%.", "The functionals differ more than twofold on the polarisation of its ions' shifts, so their static permittivities are for different states.", "In r²SCAN+rVV10, PBEsol and the LDA the cell is polar, so its permittivity may be a frozen ferroelectric's, and far from that at room temperature.", "In the LDA a vibration is so flat that the space group, and the directions of any tilts or polarisation, aren't settled."]}, "run_times": ["a search with the learned potential PET-MAD, 2 runs (20 atoms): 90 to 93 s each on 16 vCPUs (AMD EPYC).", "PBEsol relaxation in VASP, 6 runs (20 atoms): 103 to 227 s each on 16 vCPUs (AMD EPYC, Intel Xeon).", "PBEsol forces on displaced atoms in VASP, 9 runs (20 atoms): 582 to 1,579 s each on 16 vCPUs (AMD EPYC).", "r²SCAN+rVV10 relaxation in VASP, 2 runs (20 atoms): 630 to 689 s each on 16 vCPUs (AMD EPYC).", "PBEsol permittivity and Born charges by perturbation theory in VASP, 3 runs (20 atoms): 556 to 872 s each on 16 vCPUs (AMD EPYC).", "r²SCAN+rVV10 forces on displaced atoms in VASP, 8 runs (20 atoms): 498 to 1,066 s each on 16 vCPUs (AMD EPYC, Intel Xeon).", "r²SCAN+rVV10 relaxation under constant forces in VASP, 2 runs (20 atoms): 1,195 to 1,203 s each on 16 vCPUs (AMD EPYC).", "r²SCAN+rVV10 levels on a fine mesh in VASP (20 atoms): 561 s on 16 vCPUs (AMD EPYC).", "PBEsol relaxation under constant forces in VASP, 2 runs (20 atoms): 229 to 249 s each on 16 vCPUs (AMD EPYC).", "PBEsol levels on a fine mesh in VASP, 3 runs (20 atoms): 107 to 169 s each on 16 vCPUs (AMD EPYC, Intel Xeon).", "LDA relaxation in VASP, 2 runs (20 atoms): 141 to 357 s each on 16 vCPUs (AMD EPYC).", "LDA forces on displaced atoms in VASP, 4 runs (20 atoms): 151 to 869 s each on 16 vCPUs (AMD EPYC, Intel Xeon).", "LDA permittivity and Born charges by perturbation theory in VASP (20 atoms): 538 s on 16 vCPUs (AMD EPYC).", "LDA relaxation under constant forces in VASP (20 atoms): 358 s on 16 vCPUs (AMD EPYC).", "LDA levels on a fine mesh in VASP (20 atoms): 175 s on 16 vCPUs (AMD EPYC).", "HSE06 single point in VASP, 2 runs (20 atoms): 388 to 455 s each on 32 vCPUs (AMD EPYC).", "dielectric-dependent hybrid single point in VASP (20 atoms): 394 s on 32 vCPUs (AMD EPYC)."]}